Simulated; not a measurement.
{"formula": "ScSnSe3", "space_group": "Cmc2_1", "property": "Bader charges", "method": {"name": "r²SCAN+rVV10, with Bader's analysis of the density", "program": "our DFT code", "known_error": "In our tests on over 100 crystals, our DFT code's and VASP's mean charges of an element differed by 0.01 e in the median, and by about 0.3 e at most, in perchlorates, where our DFT code's match a calculation with all the electrons."}, "notes": ["Sites are numbered by element in the order of the structure's list, and are given only where an element's atoms differ by 0.05 e or more.", "A Bader charge is not an oxidation state: in a salt it's usually smaller, and in an alloy it also counts how the atoms share the space.", "Our own script averages the atoms' charges, and gives any maximum of the density on a bond between two like atoms of a non-metal or metalloid to those atoms.", "Electrons between the atoms, as in an electride, count as an atom's unless the density has a maximum there.", "The values leave out spin–orbit coupling."], "structure": {"cell": {"a": 3.895, "b": 19.248, "c": 6.895}, "sites": [["Sc", "4a", 0, 0.1676, 0], ["Sn", "4a", 0, 0.3553, 0.0091], ["Se", "4a", 0, 0.0778, 0.6941], ["Se", "4a", 0, 0.2522, 0.3225], ["Se", "4a", 0, 0.4088, 0.6537]], "relaxed_in": "r²SCAN+rVV10", "starting_structure": "a calculated one from the Alexandria database"}, "values": {"mean_charges_e": {"Sc": 1.78, "Sn": 1.09, "Se": -0.96}, "charges_of_unlike_sites_e": {"Se1": -0.79, "Se2": -1.14, "Se3": -0.95}, "mean_basin_volumes_Å3": {"Sc": 10.9, "Sn": 20.1, "Se": 32.7}}, "ground_state": {"method": "r²SCAN+rVV10", "program": "our DFT code", "energy_above_hull_meV_per_atom": 76, "magnetic_order": "none"}, "run_times": {"this_property": ["Our DFT code, r²SCAN+rVV10 single point with Bader charges (10 atoms, 360 k-points): 25 s on 16 vCPUs (AMD EPYC)."]}}